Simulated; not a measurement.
{"series": "on Si(100)-(2×1), with one H on each dimer atom: a precursor of Si binds at Si–H and loses OEt as EtOH", "what_changes": "the rest of the precursor", "about": "These values are gathered from the members' own records, and the series may have further members that aren't given here. A pair of members is compared in the methods that have both. The methods disagree on it if two put it in opposite orders, each by more than any stated margin, and it's otherwise too close to tell if one is within that margin. Signs are counted likewise. A percentage is null where the mean size is within the margin. Agreement between methods doesn't show that they're right.", "quantities": [{"quantity": "the barrier from the lowest earlier minimum on the surface to the saddle, in eV", "methods_and_checks": [{"for": ["Si(OEt)₄"], "about": "Plane-wave PAW DFT on slabs in the DFT code, with no zero-point terms. A learned potential proposed the structures, r²SCAN+rVV10 converged them, and any other method is a single point on those. This sort of step hasn't been checked against measurements. Where 17 of our saddles' energies from the gas were set against experiments, mostly for small molecules on silicon and metals, r²SCAN+rVV10 was off by 0.38 eV on average (70% of their mean size), and too low in 16. On the same structures the error was 0.30 eV (55%) in rev-vdW-DF2, 0.28 eV (51%) in RPBE. RPBE has no dispersion term, so can put a state that dispersion binds, as it does a large adsorbed molecule, far too high. The methods' agreement is therefore also counted without it."}, {"for": ["SiMe₃(OEt)"], "about": "Plane-wave PAW DFT on slabs in the DFT code, with no zero-point terms. A learned potential proposed the structures, r²SCAN+rVV10 converged them, and any other method is a single point on those. This sort of step hasn't been checked against measurements. Where 17 of our saddles' energies from the gas were set against experiments, mostly for small molecules on silicon and metals, r²SCAN+rVV10 was off by 0.38 eV on average (70% of their mean size), and too low in 16. On the same structures the error was 0.30 eV (55%) in rev-vdW-DF2, 0.28 eV (51%) in RPBE. RPBE has no dispersion term, so can put a state that dispersion binds, as it does a large adsorbed molecule, far too high. The methods' agreement is therefore also counted without it. A value “on a cluster” is a hybrid's on the slab, corrected to the named method on a cluster that is cut from it, and so isn't independent of that hybrid's."}], "members": [{"member": "Si(OEt)₄", "note": "Its own record lists a doubt.", "r²SCAN+rVV10": 2.03, "HSE06-D3(BJ)": 1.91, "rev-vdW-DF2": 1.94, "RPBE": 2.35, "ωB97M-V": 2.13}, {"member": "SiMe₃(OEt)", "r²SCAN+rVV10": 1.98, "CCSD(T) on a cluster": 2.11, "HSE06-D3(BJ)": 1.86, "rev-vdW-DF2": 1.89, "RPBE": 2.28, "ωB97M-V": 2.07}], "agreement": {"margin": 0.03, "all methods but RPBE and CCSD(T) on a cluster": {"on_each_member's_sign": {"agree": 2, "disagree": 0}, "on_each_pair's_order": {"agree": 1, "disagree": 0}}, "all methods": {"on_each_member's_sign": {"agree": 2, "disagree": 0}, "on_each_pair's_order": {"agree": 1, "disagree": 0}}, "HSE06-D3(BJ) against r²SCAN+rVV10": {"on_each_member's_sign": {"agree": 2, "disagree": 0}, "on_each_pair's_order": {"agree": 1, "disagree": 0}, "mean_difference": -0.12, "mean_absolute_difference_as_percent_of_the_mean_size": 6.0, "mean_absolute_difference_in_changes_between_members_as_percent_of_their_mean_size": 0.0}, "rev-vdW-DF2 against r²SCAN+rVV10": {"on_each_member's_sign": {"agree": 2, "disagree": 0}, "on_each_pair's_order": {"agree": 1, "disagree": 0}, "mean_difference": -0.09, "mean_absolute_difference_as_percent_of_the_mean_size": 4.5, "mean_absolute_difference_in_changes_between_members_as_percent_of_their_mean_size": 0.0}, "ωB97M-V against r²SCAN+rVV10": {"on_each_member's_sign": {"agree": 2, "disagree": 0}, "on_each_pair's_order": {"agree": 1, "disagree": 0}, "mean_difference": 0.095, "mean_absolute_difference_as_percent_of_the_mean_size": 4.7, "mean_absolute_difference_in_changes_between_members_as_percent_of_their_mean_size": 20.0}, "RPBE against r²SCAN+rVV10": {"on_each_member's_sign": {"agree": 2, "disagree": 0}, "on_each_pair's_order": {"agree": 1, "disagree": 0}, "mean_difference": 0.31, "mean_absolute_difference_as_percent_of_the_mean_size": 15.5, "mean_absolute_difference_in_changes_between_members_as_percent_of_their_mean_size": 40.0}}}, {"quantity": "the largest rise on the whole way from the reactants to the products, any desorption included, in eV", "methods_and_checks": [{"for": ["Si(OEt)₄"], "about": "Plane-wave PAW DFT on slabs in the DFT code, with no zero-point terms. A learned potential proposed the structures, r²SCAN+rVV10 converged them, and any other method is a single point on those. This sort of step hasn't been checked against measurements. Where 17 of our saddles' energies from the gas were set against experiments, mostly for small molecules on silicon and metals, r²SCAN+rVV10 was off by 0.38 eV on average (70% of their mean size), and too low in 16. On the same structures the error was 0.30 eV (55%) in rev-vdW-DF2, 0.28 eV (51%) in RPBE. RPBE has no dispersion term, so can put a state that dispersion binds, as it does a large adsorbed molecule, far too high. The methods' agreement is therefore also counted without it."}, {"for": ["SiMe₃(OEt)"], "about": "Plane-wave PAW DFT on slabs in the DFT code, with no zero-point terms. A learned potential proposed the structures, r²SCAN+rVV10 converged them, and any other method is a single point on those. This sort of step hasn't been checked against measurements. Where 17 of our saddles' energies from the gas were set against experiments, mostly for small molecules on silicon and metals, r²SCAN+rVV10 was off by 0.38 eV on average (70% of their mean size), and too low in 16. On the same structures the error was 0.30 eV (55%) in rev-vdW-DF2, 0.28 eV (51%) in RPBE. RPBE has no dispersion term, so can put a state that dispersion binds, as it does a large adsorbed molecule, far too high. The methods' agreement is therefore also counted without it. A value “on a cluster” is a hybrid's on the slab, corrected to the named method on a cluster that is cut from it, and so isn't independent of that hybrid's."}], "members": [{"member": "Si(OEt)₄", "note": "Its own record lists a doubt.", "r²SCAN+rVV10": 2.03, "HSE06-D3(BJ)": 1.91, "rev-vdW-DF2": 1.94, "RPBE": 2.73, "ωB97M-V": 2.13}, {"member": "SiMe₃(OEt)", "r²SCAN+rVV10": 1.98, "CCSD(T) on a cluster": 2.11, "HSE06-D3(BJ)": 1.86, "rev-vdW-DF2": 1.89, "RPBE": 2.58, "ωB97M-V": 2.07}], "agreement": {"margin": 0.03, "all methods but RPBE and CCSD(T) on a cluster": {"on_each_member's_sign": {"agree": 2, "disagree": 0}, "on_each_pair's_order": {"agree": 1, "disagree": 0}}, "all methods": {"on_each_member's_sign": {"agree": 2, "disagree": 0}, "on_each_pair's_order": {"agree": 1, "disagree": 0}}, "HSE06-D3(BJ) against r²SCAN+rVV10": {"on_each_member's_sign": {"agree": 2, "disagree": 0}, "on_each_pair's_order": {"agree": 1, "disagree": 0}, "mean_difference": -0.12, "mean_absolute_difference_as_percent_of_the_mean_size": 6.0, "mean_absolute_difference_in_changes_between_members_as_percent_of_their_mean_size": 0.0}, "rev-vdW-DF2 against r²SCAN+rVV10": {"on_each_member's_sign": {"agree": 2, "disagree": 0}, "on_each_pair's_order": {"agree": 1, "disagree": 0}, "mean_difference": -0.09, "mean_absolute_difference_as_percent_of_the_mean_size": 4.5, "mean_absolute_difference_in_changes_between_members_as_percent_of_their_mean_size": 0.0}, "ωB97M-V against r²SCAN+rVV10": {"on_each_member's_sign": {"agree": 2, "disagree": 0}, "on_each_pair's_order": {"agree": 1, "disagree": 0}, "mean_difference": 0.095, "mean_absolute_difference_as_percent_of_the_mean_size": 4.7, "mean_absolute_difference_in_changes_between_members_as_percent_of_their_mean_size": 20.0}, "RPBE against r²SCAN+rVV10": {"on_each_member's_sign": {"agree": 2, "disagree": 0}, "on_each_pair's_order": {"agree": 1, "disagree": 0}, "mean_difference": 0.65, "mean_absolute_difference_as_percent_of_the_mean_size": 32.4, "mean_absolute_difference_in_changes_between_members_as_percent_of_their_mean_size": 200.0}}}, {"quantity": "the saddle's energy from the gas, in eV", "methods_and_checks": [{"for": ["Si(OEt)₄"], "about": "Plane-wave PAW DFT on slabs in the DFT code, with no zero-point terms. A learned potential proposed the structures, r²SCAN+rVV10 converged them, and any other method is a single point on those. This sort of step hasn't been checked against measurements. Where 17 of our saddles' energies from the gas were set against experiments, mostly for small molecules on silicon and metals, r²SCAN+rVV10 was off by 0.38 eV on average (70% of their mean size), and too low in 16. On the same structures the error was 0.30 eV (55%) in rev-vdW-DF2, 0.28 eV (51%) in RPBE. RPBE has no dispersion term, so can put a state that dispersion binds, as it does a large adsorbed molecule, far too high. The methods' agreement is therefore also counted without it."}, {"for": ["SiMe₃(OEt)"], "about": "Plane-wave PAW DFT on slabs in the DFT code, with no zero-point terms. A learned potential proposed the structures, r²SCAN+rVV10 converged them, and any other method is a single point on those. This sort of step hasn't been checked against measurements. Where 17 of our saddles' energies from the gas were set against experiments, mostly for small molecules on silicon and metals, r²SCAN+rVV10 was off by 0.38 eV on average (70% of their mean size), and too low in 16. On the same structures the error was 0.30 eV (55%) in rev-vdW-DF2, 0.28 eV (51%) in RPBE. RPBE has no dispersion term, so can put a state that dispersion binds, as it does a large adsorbed molecule, far too high. The methods' agreement is therefore also counted without it. A value “on a cluster” is a hybrid's on the slab, corrected to the named method on a cluster that is cut from it, and so isn't independent of that hybrid's."}], "members": [{"member": "Si(OEt)₄", "note": "Its own record lists a doubt.", "r²SCAN+rVV10": 1.48, "HSE06-D3(BJ)": 1.2, "rev-vdW-DF2": 1.38, "RPBE": 2.73, "ωB97M-V": 1.45}, {"member": "SiMe₃(OEt)", "r²SCAN+rVV10": 1.6, "CCSD(T) on a cluster": 1.64, "HSE06-D3(BJ)": 1.34, "rev-vdW-DF2": 1.49, "RPBE": 2.58, "ωB97M-V": 1.59}], "agreement": {"margin": 0.03, "all methods but RPBE and CCSD(T) on a cluster": {"on_each_member's_sign": {"agree": 2, "disagree": 0}, "on_each_pair's_order": {"agree": 1, "disagree": 0}}, "all methods": {"on_each_member's_sign": {"agree": 2, "disagree": 0}, "on_each_pair's_order": {"agree": 0, "disagree": 1}}, "HSE06-D3(BJ) against r²SCAN+rVV10": {"on_each_member's_sign": {"agree": 2, "disagree": 0}, "on_each_pair's_order": {"agree": 1, "disagree": 0}, "mean_difference": -0.27, "mean_absolute_difference_as_percent_of_the_mean_size": 17.5, "mean_absolute_difference_in_changes_between_members_as_percent_of_their_mean_size": 16.7}, "rev-vdW-DF2 against r²SCAN+rVV10": {"on_each_member's_sign": {"agree": 2, "disagree": 0}, "on_each_pair's_order": {"agree": 1, "disagree": 0}, "mean_difference": -0.105, "mean_absolute_difference_as_percent_of_the_mean_size": 6.8, "mean_absolute_difference_in_changes_between_members_as_percent_of_their_mean_size": 8.3}, "ωB97M-V against r²SCAN+rVV10": {"on_each_member's_sign": {"agree": 2, "disagree": 0}, "on_each_pair's_order": {"agree": 1, "disagree": 0}, "mean_difference": -0.02, "mean_absolute_difference_as_percent_of_the_mean_size": 1.3, "mean_absolute_difference_in_changes_between_members_as_percent_of_their_mean_size": 16.7}, "RPBE against r²SCAN+rVV10": {"on_each_member's_sign": {"agree": 2, "disagree": 0}, "on_each_pair's_order": {"agree": 0, "disagree": 1}, "mean_difference": 1.11, "mean_absolute_difference_as_percent_of_the_mean_size": 72.4, "mean_absolute_difference_in_changes_between_members_as_percent_of_their_mean_size": 225.0}}}, {"quantity": "the adsorption energy, in eV", "methods_and_checks": [{"for": ["Si(OEt)₄"], "about": "Plane-wave PAW DFT on slabs in the DFT code, with no zero-point terms. A learned potential proposed the structures, r²SCAN+rVV10 converged them, and any other method is a single point on those. This sort of step hasn't been checked against measurements. Where 17 of our saddles' energies from the gas were set against experiments, mostly for small molecules on silicon and metals, r²SCAN+rVV10 was off by 0.38 eV on average (70% of their mean size), and too low in 16. On the same structures the error was 0.30 eV (55%) in rev-vdW-DF2, 0.28 eV (51%) in RPBE. RPBE has no dispersion term, so can put a state that dispersion binds, as it does a large adsorbed molecule, far too high. The methods' agreement is therefore also counted without it."}, {"for": ["SiMe₃(OEt)"], "about": "Plane-wave PAW DFT on slabs in the DFT code, with no zero-point terms. A learned potential proposed the structures, r²SCAN+rVV10 converged them, and any other method is a single point on those. This sort of step hasn't been checked against measurements. Where 17 of our saddles' energies from the gas were set against experiments, mostly for small molecules on silicon and metals, r²SCAN+rVV10 was off by 0.38 eV on average (70% of their mean size), and too low in 16. On the same structures the error was 0.30 eV (55%) in rev-vdW-DF2, 0.28 eV (51%) in RPBE. RPBE has no dispersion term, so can put a state that dispersion binds, as it does a large adsorbed molecule, far too high. The methods' agreement is therefore also counted without it. A value “on a cluster” is a hybrid's on the slab, corrected to the named method on a cluster that is cut from it, and so isn't independent of that hybrid's."}], "members": [{"member": "Si(OEt)₄", "note": "Its own record lists a doubt.", "r²SCAN+rVV10": -0.56, "HSE06-D3(BJ)": -0.71, "rev-vdW-DF2": -0.56, "RPBE": 0.39, "ωB97M-V": -0.69}, {"member": "SiMe₃(OEt)", "r²SCAN+rVV10": -0.38, "CCSD(T) on a cluster": -0.47, "HSE06-D3(BJ)": -0.51, "rev-vdW-DF2": -0.4, "RPBE": 0.3, "ωB97M-V": -0.48}], "agreement": {"margin": 0.03, "all methods but RPBE and CCSD(T) on a cluster": {"on_each_member's_sign": {"agree": 2, "disagree": 0}, "on_each_pair's_order": {"agree": 1, "disagree": 0}}, "all methods": {"on_each_member's_sign": {"agree": 0, "disagree": 2}, "on_each_pair's_order": {"agree": 0, "disagree": 1}}, "HSE06-D3(BJ) against r²SCAN+rVV10": {"on_each_member's_sign": {"agree": 2, "disagree": 0}, "on_each_pair's_order": {"agree": 1, "disagree": 0}, "mean_difference": -0.14, "mean_absolute_difference_as_percent_of_the_mean_size": 29.8, "mean_absolute_difference_in_changes_between_members_as_percent_of_their_mean_size": 11.1}, "rev-vdW-DF2 against r²SCAN+rVV10": {"on_each_member's_sign": {"agree": 2, "disagree": 0}, "on_each_pair's_order": {"agree": 1, "disagree": 0}, "mean_difference": -0.01, "mean_absolute_difference_as_percent_of_the_mean_size": 2.1, "mean_absolute_difference_in_changes_between_members_as_percent_of_their_mean_size": 11.1}, "ωB97M-V against r²SCAN+rVV10": {"on_each_member's_sign": {"agree": 2, "disagree": 0}, "on_each_pair's_order": {"agree": 1, "disagree": 0}, "mean_difference": -0.115, "mean_absolute_difference_as_percent_of_the_mean_size": 24.5, "mean_absolute_difference_in_changes_between_members_as_percent_of_their_mean_size": 16.7}, "RPBE against r²SCAN+rVV10": {"on_each_member's_sign": {"agree": 0, "disagree": 2}, "on_each_pair's_order": {"agree": 0, "disagree": 1}, "mean_difference": 0.815, "mean_absolute_difference_as_percent_of_the_mean_size": 173.4, "mean_absolute_difference_in_changes_between_members_as_percent_of_their_mean_size": 150.0}}}, {"quantity": "the reaction energy, in eV", "methods_and_checks": [{"for": ["Si(OEt)₄"], "about": "Plane-wave PAW DFT on slabs in the DFT code, with no zero-point terms. A learned potential proposed the structures, r²SCAN+rVV10 converged them, and any other method is a single point on those. This sort of step hasn't been checked against measurements. Where 17 of our saddles' energies from the gas were set against experiments, mostly for small molecules on silicon and metals, r²SCAN+rVV10 was off by 0.38 eV on average (70% of their mean size), and too low in 16. On the same structures the error was 0.30 eV (55%) in rev-vdW-DF2, 0.28 eV (51%) in RPBE. RPBE has no dispersion term, so can put a state that dispersion binds, as it does a large adsorbed molecule, far too high. The methods' agreement is therefore also counted without it."}, {"for": ["SiMe₃(OEt)"], "about": "Plane-wave PAW DFT on slabs in the DFT code, with no zero-point terms. A learned potential proposed the structures, r²SCAN+rVV10 converged them, and any other method is a single point on those. This sort of step hasn't been checked against measurements. Where 17 of our saddles' energies from the gas were set against experiments, mostly for small molecules on silicon and metals, r²SCAN+rVV10 was off by 0.38 eV on average (70% of their mean size), and too low in 16. On the same structures the error was 0.30 eV (55%) in rev-vdW-DF2, 0.28 eV (51%) in RPBE. RPBE has no dispersion term, so can put a state that dispersion binds, as it does a large adsorbed molecule, far too high. The methods' agreement is therefore also counted without it. A value “on a cluster” is a hybrid's on the slab, corrected to the named method on a cluster that is cut from it, and so isn't independent of that hybrid's."}], "members": [{"member": "Si(OEt)₄", "note": "Its own record lists a doubt.", "r²SCAN+rVV10": 0.66, "HSE06-D3(BJ)": 0.33, "rev-vdW-DF2": 0.51, "RPBE": 1.18, "ωB97M-V": 0.58}, {"member": "SiMe₃(OEt)", "r²SCAN+rVV10": 0.7, "CCSD(T) on a cluster": 0.64, "HSE06-D3(BJ)": 0.39, "rev-vdW-DF2": 0.59, "RPBE": 0.91, "ωB97M-V": 0.68}], "agreement": {"margin": 0.03, "all methods but RPBE and CCSD(T) on a cluster": {"on_each_member's_sign": {"agree": 2, "disagree": 0}, "on_each_pair's_order": {"agree": 1, "disagree": 0}}, "all methods": {"on_each_member's_sign": {"agree": 2, "disagree": 0}, "on_each_pair's_order": {"agree": 0, "disagree": 1}}, "HSE06-D3(BJ) against r²SCAN+rVV10": {"on_each_member's_sign": {"agree": 2, "disagree": 0}, "on_each_pair's_order": {"agree": 1, "disagree": 0}, "mean_difference": -0.32, "mean_absolute_difference_as_percent_of_the_mean_size": 47.1, "mean_absolute_difference_in_changes_between_members_as_percent_of_their_mean_size": 50.0}, "rev-vdW-DF2 against r²SCAN+rVV10": {"on_each_member's_sign": {"agree": 2, "disagree": 0}, "on_each_pair's_order": {"agree": 1, "disagree": 0}, "mean_difference": -0.13, "mean_absolute_difference_as_percent_of_the_mean_size": 19.1, "mean_absolute_difference_in_changes_between_members_as_percent_of_their_mean_size": 100.0}, "ωB97M-V against r²SCAN+rVV10": {"on_each_member's_sign": {"agree": 2, "disagree": 0}, "on_each_pair's_order": {"agree": 1, "disagree": 0}, "mean_difference": -0.05, "mean_absolute_difference_as_percent_of_the_mean_size": 7.4, "mean_absolute_difference_in_changes_between_members_as_percent_of_their_mean_size": 150.0}, "RPBE against r²SCAN+rVV10": {"on_each_member's_sign": {"agree": 2, "disagree": 0}, "on_each_pair's_order": {"agree": 0, "disagree": 1}, "mean_difference": 0.365, "mean_absolute_difference_as_percent_of_the_mean_size": 53.7, "mean_absolute_difference_in_changes_between_members_as_percent_of_their_mean_size": 775.0}}}]}